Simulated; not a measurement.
{"formula": "ZrRh2IrB", "space_group": "P4/mmm", "property": "Mössbauer parameters", "of": {"nucleus": "193Ir"}, "method": {"name": "r²SCAN", "program": "dft", "known_error": "These runs use's own PAW data, which differ from the ground state's."}, "notes": ["Spin–orbit coupling is left out, which can move the gradients at and beside Ir. In our tests it moved some heavy elements' by next to nothing, and Bi's in Bi₂Se₃ by over half."], "caution": "The crystal's structure or ground state is in some doubt; see the notes after the results.", "structure": {"cell": {"a": 4.128, "c": 4.114}, "sites": [["Zr", "1a", 0, 0, 0], ["Rh", "2e", 0, 0.5, 0.5], ["Ir", "1c", 0.5, 0.5, 0], ["B", "1d", 0.5, 0.5, 0.5]], "relaxed_in": "r²SCAN", "starting_structure": "a calculated one from the Alexandria database"}, "values": {"sites": {"Ir": {"isomer_shift_mm_per_s": -0.06, "quadrupole_splitting_mm_per_s": -2.79, "Vzz_1e21_V_per_m2": -18.1, "asymmetry": 0, "Vzz_axis": "along c (towards a neighbouring B)"}}}, "ground_state": {"method": "r²SCAN", "program": "dft", "energy_above_hull_meV_per_atom": 81, "magnetic_order": "none"}, "notes_on_the_results": {"notes": ["The parameters are for atoms at rest. Velocities are for the γ ray of 73 keV. The splitting has the sign of eQVzz, for the ground level's tabulated quadrupole moment Q of +751 mb (Stone, IAEA, INDC(NDS)-0833, 2021).", "By Löwdin's projections in the DFT code, Ir's d orbitals hold 8.00 electrons, and dxy + dx²−y² − (dxz + dyz)/2 − dz² is +0.33, with z along the axis of Vzz. These counts move charge from anions to cations, so they compare only between sites with like neighbours, and to about 0.03 electron. A positive imbalance makes Vzz more positive, but uneven p orbitals, which aren't counted, often outweigh it.", "The isomer shift is against Ir metal, from the density at the nucleus by a straight line that is fitted to the measured shifts of 7 sites. So few sites make the known error itself unsure, and five of them are complex ions, which we calculated in salts of our own choice.", "The remaining notes are on the crystal's structure and ground state.", "The ground state's bands, in r²SCAN, touch or overlap only slightly, and that functional can close a real gap."]}, "run_times": {"this_property": ["r²SCAN single point with electric field gradients (5 atoms, 5,488 k-points): 78 s on 4 vCPUs (Intel Xeon).", "r²SCAN single point with electric field gradients on a coarser k-mesh as a check (5 atoms, 2,560 k-points): 32 s on 4 vCPUs (Intel Xeon).", "r²SCAN single point (5 atoms, 1,152 k-points): 12 s on 4 vCPUs (Intel Xeon).", "Together these used 8.1 vCPU-minutes."]}}